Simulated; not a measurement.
{"formula": "BeSnP2", "space_group": "I-42d", "property": "point defect", "of": {"defect": "Cr on Sn's site"}, "method": {"name": "r²SCAN supercell at one k-point, searched from several starting structures in PBEsol, corrected for its size, and set against HSE06's band edges", "program": "VASP 6.6.1, with our DFT code for the band edges and the permittivity, and pydefect 0.10.1 for the correction", "known_error": "Twenty-nine levels of Ti to Cu, nearly all in tetrahedral semiconductors, were 0.2 eV from measured ones on average, but both in gaps of over 3.5 eV were 0.8 too high; formation energies were 0.5 eV off for Schottky and Frenkel pairs, nearly all in halides, and a like calculation of neutral oxygen vacancies was 0.8 eV off."}, "notes": ["Charges from +2 to −2 were calculated, in a supercell of 48 atoms whose images lie 10.1 Å apart. There, at one mean-value k-point, away from Γ, VASP relaxed 25 defect structures with PBEsol, and then, with r²SCAN, the best at each charge that the defect held. A relaxation stops, often at its first step in the second functional, once it is predicted to gain under 4 meV more in the first or 8 meV in the second, and that gain is counted. One that runs out of steps may have up to 50 meV left. The size correction (after Kumagai and Oba) uses a static permittivity of 11.7 to 11.8 by axis.", "Only the nearest neighbours are listed, so longer bonds may be left out.", "The remaining notes are on the crystal's structure and ground state.", "The gap in r²SCAN is typically 20 to 30% too narrow, by our tests."], "caution": "Some of these results are doubtful; see the notes after them.", "structure": {"cell": {"a": 5.408, "c": 10.874}, "sites": [["Be", "4a", 0, 0, 0], ["Sn", "4b", 0, 0, 0.5], ["P", "8d", 0.1986, 0.25, 0.125]], "relaxed_in": "r²SCAN", "starting_structure": "a calculated one from the Materials Project"}, "values": {"host_band_gap_eV": 1.64, "stable_charges": [0, -1], "further_charges_may_be_stable": true, "transition_levels": [{"charges": "0/-1", "above_valence_band_eV": 0.89, "below_conduction_band_eV": 0.75}], "formation_energy_with_fermi_level_at_valence_band_top_eV": {"0": 1.51, "-1": 2.4, "-2": 4.09}, "formation_energy_with_fermi_level_in_mid_gap_eV": 1.51, "growth_for_these_energies": {"favours_the_defect": "most", "chemical_potentials_from_elements_at_0_K_eV": {"Cr": -0.66, "Sn": 0.0}, "in_equilibrium_with": ["elemental Sn", "solid BeP₂ from the Materials Project", "solid Be₃P₂ (structure by analogy)", "solid CrP from the Materials Project"]}, "unpaired_electrons": {"0": 2, "-1": 3}, "capture_of_a_carrier": {"charge_before": -1, "captures": "hole", "zero_phonon_line_eV": 0.89, "relaxation_energy_eV": 0.19, "mean_phonon_energy_meV": 34, "huang_rhys_factor": 5.7, "classical_barrier_to_nonradiative_capture_eV": 0.63, "emission_peak_if_radiative_eV": 0.7, "emission_width_at_300_K_eV": 0.25}}, "ground_state": {"method": "r²SCAN", "program": "our DFT code", "energy_above_hull_meV_per_atom": 5, "magnetic_order": "none"}, "notes_on_the_results": {"notes": ["Aligned by the mean electrostatic potential, HSE06's valence-band top lies 0.28 eV below r²SCAN's, and its conduction-band bottom 0.14 eV above r²SCAN's, whose gap is 1.21 eV with the supercell's settings. These values leave out spin–orbit coupling, which narrows the ground state's gap by 0.03 eV. Unless it is said below, a deep level stays put while those edges move, so its depth changes by that edge's shift.", "At a charge of 0, with two unpaired electrons and 81% of the atoms' spin on one Cr, it has 4 P at 2.35 Å, where Sn had 4 P at 2.52 Å. At a charge of −1, with three unpaired electrons and 86% of the atoms' spin on one Cr, it has 4 P at 2.39 Å, where Sn had 4 P at 2.52 Å.", "These energies put the crystal 5 meV per atom above its competing phases of other formulas, which is within the functional's error, so it is taken as level with them, which narrows the chemical potentials' range or fixes them.", "At a charge of −1 the defect can capture a hole from the valence-band top, which frees 0.89 eV. The atoms then move, by 2.0 amu^½ Å in mass-weighted distance, and give 0.19 eV to phonons, so the emission peaks at 0.70 eV. Of that relaxation, 0.03 eV is the correction for the cell's size, mostly for the ions' polarisation beyond it. The motion and its forces are only those within the cell. By the forces that set off that motion, the phonons' mean energy is 34 meV, and so the Huang–Rhys factor is 5.7. That makes the band 0.19 eV wide at half its height in the cold, and 0.25 eV at 300 K. The two states' parabolas cross 0.63 eV up, which is the classical barrier to capture without light. Any error in HSE06's gap passes into these energies. Stiff modes rule the phonons' mean energy, so the Huang–Rhys factor is a lower bound. This isn't the light of a transition within Cr's own d or f shells, which wasn't calculated. In our tests in GaN, this method's emission peaks were 0.15 to 0.9 eV too low.", "Where Cr has a partly filled d or f shell, its levels are less sure, since r²SCAN misplaces such a shell. At a charge of +2 a state with two unpaired electrons lay lowest in PBEsol, but had some of its charge in a band. So the one that was kept, with no unpaired electrons, may be an excited state, and that charge more stable than it seems.", "With the Fermi level at the valence-band top, the formation energy is 2.92 eV at a charge of +2. By these runs that charge is never stable, and in a larger cell the defect may not keep it."]}, "run_times": {"this_property": ["Our DFT code, r²SCAN single point (8 atoms, 75 k-points): 6 s on 4 vCPUs (Intel Xeon Platinum 8488C).", "Our DFT code, HSE06 single point with band energies (8 atoms, 5×5×5 k-mesh, bands at 3 k-points): 62 s on 16 vCPUs (AMD EPYC).", "Our DFT code, r²SCAN single point with band energies (8 atoms, 147 k-points, bands at 4 k-points): 7 s on 4 vCPUs (AMD EPYC).", "Our DFT code, r²SCAN DFPT Γ-point phonons, permittivity and Born charges with their ground state (8 atoms, 147 k-points, 8×8×8 k-mesh for the density and further k-points of its own for the field's response): 29 s on 16 vCPUs (AMD EPYC).", "pydefect, finite-size charge corrections, 25 runs: 2 to 3 s each on 4 vCPUs, summing to 53 s.", "Its runs, timed or not, include those on the perfect crystal, and any on an element, but not those behind its hull of competing phases."]}}